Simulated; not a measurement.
{"formula": "ScZr2InB", "space_group": "P4/mmm", "property": "plasma frequency and Fermi velocity", "method": {"name": "r²SCAN", "program": "The DFT code and BoltzTraP2 26.3.1", "known_error": "In our tests on 28 metals, its plasma frequencies missed the measured ones by 13% in the median and were mostly too high, most of all in the magnets Fe and FeSn, at 1.7 and 2.6 times the measured."}, "notes": ["BoltzTraP2 interpolated the bands from 196 irreducible k-points. The sums over the Fermi surface are at 300 K, without spin–orbit coupling. The plasma frequency is Drude's, unscreened. All electrons are taken to have one mean free path λ, which isn't calculated. Correlations that make electrons heavier are left out."], "structure": {"cell": {"a": 4.668, "c": 4.631}, "sites": [["Sc", "1a", 0, 0, 0], ["Zr", "2e", 0, 0.5, 0.5], ["In", "1c", 0.5, 0.5, 0], ["B", "1b", 0, 0, 0.5]], "relaxed_in": "r²SCAN", "starting_structure": "a calculated one from the Alexandria database"}, "values": {"plasma_frequency_eV": 2.87, "rms_fermi_velocity_1e5_m_per_s": 3.59, "resistivity_times_mean_free_path_1e-16_ohm_m2": 21.6}, "ground_state": {"method": "r²SCAN", "program": "dft", "energy_above_hull_meV_per_atom": 58, "magnetic_order": "none"}, "notes_on_the_results": {"notes": ["On their own k-mesh, these sums have 0.49 states per eV and atom at the Fermi level.", "The resistivity times λ is 22.1 × 10⁻¹⁶ Ω m² in the ab plane and 20.8 along c, with a harmonic mean of 21.6."]}, "run_times": {"this_property": ["r²SCAN single point with band energies, 3 runs (5 atoms, 432 k-points): from 13 s (bands at 196 k-points) to 16 s (bands at 320 k-points) on 4 vCPUs (Intel Xeon), summing to 43 s.", "BoltzTraP2, band interpolation and Boltzmann transport, 2 runs (5 atoms, 3 bands): 3 s (80 irreducible k-points) and 3 s (196 irreducible k-points) on 4 vCPUs (AMD EPYC).", "Together these used 3.3 vCPU-minutes."]}}